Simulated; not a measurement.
{"formula": "MnNb2Se6", "space_group": "C2/m", "property": "band gap", "method": {"name": "HSE06, without phonons or spin–orbit coupling", "program": "dft", "known_error": "In our tests HSE06 left no gap in two magnets that are measured to have one of about 1 eV or more."}, "notes": ["The calculation keeps the crystal's symmetry, so it could miss a gap that needs orbitals or charges to order, or atoms to pair.", "The remaining notes are on the crystal's structure and ground state.", "r²SCAN+rVV10 can give a metal moments that are too large, or that the real one lacks, and can choose the wrong order."], "caution": "The crystal's structure or ground state is in some doubt; see the notes after the results.", "structure": {"cell": {"a": 12.768, "b": 3.399, "c": 10.439, "beta": 117.79}, "sites": [["Mn", "2a", 0, 0, 0], ["Nb", "4i", 0.3255, 0, 0.7137], ["Se", "4i", 0.0021, 0, 0.2331], ["Se", "4i", 0.2132, 0, 0.1224], ["Se", "4i", 0.3373, 0, 0.4587]], "relaxed_in": "r²SCAN+rVV10", "starting_structure": "a calculated one from the Alexandria database"}, "values": {"band_gap_eV": 0.0}, "ground_state": {"method": "r²SCAN+rVV10", "program": "dft", "energy_above_hull_meV_per_atom": 61, "band_gap_eV": 0.0, "magnetic_order": "antiferromagnetic"}, "notes_on_the_results": {"notes": ["The bands touch, cross or nearly do, so any gap is under 0.05 eV.", "The band edges aren't followed once the gap has closed, so how far the bands overlap or have crossed is unknown.", "The remaining notes are on the crystal's structure and ground state.", "The ground state's bands, in r²SCAN+rVV10, touch or overlap only slightly, and that functional can close a real gap."]}, "run_times": {"this_property": ["HSE06 single point with band energies, 2 runs (18 atoms, 48 k-points, bands at 11 k-points, spin-polarised): 76 to 78 s each on 32 vCPUs (AMD EPYC).", "PBEsol+U single point, 2 runs (18 atoms, 8 k-points, spin-polarised): 13 to 56 s each on 4 vCPUs.", "PBEsol+U search for the lowest filling of the orbitals (18 atoms, 8 k-points, spin-polarised, light settings): 5.1 min on 4 vCPUs (Intel Xeon).", "Together these used 1.8 vCPU-hours."]}}